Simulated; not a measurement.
{"formula": "Te2O3F3", "space_group": "R-3", "property": "one free layer's structure and bands, and the energy to peel it off the crystal", "method": {"name": "r²SCAN+rVV10, with HSE06 for the gap that is marked so", "program": "dft", "known_error": "In our tests its exfoliation energies lay within the wide scatter of measurements for three crystals and 35% under the one measurement for a fourth, the gaps of 11 monolayers were on average a fifth narrower than tunnelling spectra give on a substrate (which itself narrows them), and the ionisation energies of three dichalcogenides were within 0.15 eV of the usual values on a substrate, so that with the narrow gaps their affinities came out 0.4 to 0.6 eV too large, while wide-gap BN's ionisation energy was 1.5 eV too small. Those tests were all without HSE06."}, "notes": ["The layer's other figures leave out spin–orbit coupling.", "The shortest contact between the crystal's layers is Te–F.", "The layer was relaxed with about 14 Å of vacuum between its images, keeping its symmetry, and wasn't tested for distortions or unstable vibrations. Its cell is converged to about 0.3% by its stress, with any steps made between relaxations in fixed cells.", "The space group and the ground state are the bulk crystal's, as are the sizes of the errors in the later notes, though their warnings about the method hold for the layer too.", "The remaining notes are on the crystal's structure and ground state.", "The gap in r²SCAN+rVV10 is typically 20 to 30% too narrow, by our tests."], "caution": "Some of these results are doubtful; see the notes after them.", "values": {"exfoliation_energy_meV_per_Å2": 26.2, "exfoliation_energy_meV_per_atom": 77, "exfoliation_energy_without_relaxing_the_layer_meV_per_Å2": 32.3, "layer_band_gap_eV": 3.44, "layer_gap_is_direct": null, "layer_least_direct_gap_eV": 3.49, "layer_least_direct_gap_at": "M", "layer_band_gap_hse06_eV": 4.3, "layer_band_gap_with_spin_orbit_eV": 3.43, "layer_ionisation_energy_eV": 7.55, "layer_electron_affinity_eV": 4.11, "layer_magnetic_order": "none", "layer_thickness_between_outermost_nuclei_Å": 3.08, "layer_strain_when_freed_percent": 1.0, "layer_spacing_in_the_crystal_Å": 5.06, "shortest_contact_between_layers_Å": 2.75}, "structure": {"free_layer": {"layer_group_in_its_standard_setting": "p-3", "cell": {"a": 10.547, "b": 10.547, "gamma": 120.0}, "columns": ["element", "x", "y", "height_Å"], "atoms": [["Te", 0.1426, 0.3156, -1.121], ["Te", 0.173, 0.8574, -1.121], ["Te", 0.6844, 0.827, -1.121], ["Te", 0.6667, 0.3333, -0.416], ["Te", 0.3333, 0.6667, 0.416], ["Te", 0.3156, 0.173, 1.121], ["Te", 0.827, 0.1426, 1.121], ["Te", 0.8574, 0.6844, 1.121], ["O", 0.1998, 0.6952, -0.661], ["O", 0.3049, 0.5047, -0.661], ["O", 0.4953, 0.8002, -0.661], ["O", 0.2554, 0.208, -0.521], ["O", 0.792, 0.0474, -0.521], ["O", 0.9526, 0.7446, -0.521], ["O", 0.0474, 0.2554, 0.521], ["O", 0.208, 0.9526, 0.521], ["O", 0.7446, 0.792, 0.521], ["O", 0.5047, 0.1998, 0.661], ["O", 0.6952, 0.4953, 0.661], ["O", 0.8002, 0.3049, 0.661], ["F", 0.0262, 0.4041, -1.538], ["F", 0.3779, 0.9738, -1.538], ["F", 0.5959, 0.6221, -1.538], ["F", 0.5373, 0.3521, -1.535], ["F", 0.6479, 0.1852, -1.535], ["F", 0.8147, 0.4627, -1.535], ["F", 0.1852, 0.5373, 1.535], ["F", 0.3521, 0.8147, 1.535], ["F", 0.4627, 0.6479, 1.535], ["F", 0.4041, 0.3779, 1.538], ["F", 0.6221, 0.0262, 1.538], ["F", 0.9738, 0.5959, 1.538]], "relaxed_in": "r²SCAN+rVV10"}, "bulk_crystal": {"cell": {"a": 10.44, "c": 15.174}, "sites": [["Te", "6c", 0, 0, 0.1663], ["Te", "18f", 0.0379, 0.5019, 0.2455], ["O", "18f", 0.0347, 0.1698, 0.1], ["O", "18f", 0.0535, 0.2554, 0.4633], ["F", "18f", 0.0192, 0.1474, 0.7564], ["F", "18f", 0.0455, 0.3233, 0.9339]], "relaxed_in": "r²SCAN+rVV10", "starting_structure": "a calculated one from the Alexandria database"}}, "ground_state": {"method": "r²SCAN+rVV10", "program": "dft", "energy_above_hull_meV_per_atom": 75, "magnetic_order": "none"}, "notes_on_the_results": {"notes": ["The layer's gap comes out indirect, with its valence top at K and its conduction bottom at Γ, but by under 0.1 eV, too little for the method to settle.", "In HSE06, by the DFT code, at the same positions and without spin–orbit coupling, the layer's gap is 4.30 eV, direct or nearly so. The crystal's gap in HSE06 is 3.78 eV.", "In the DFT code's r²SCAN+rVV10, the layer's gap is 3.43 eV with spin–orbit coupling and 3.44 eV without.", "The remaining notes are on the crystal's structure and ground state.", "The crystal's relaxation moved far from the starting structure."]}, "run_times": {"this_property": ["r²SCAN+rVV10 single point, 10 runs (32 atoms): from 9 s (54 k-points) to 27 s (9 k-points, cell with vacuum) on 16 vCPUs, summing to 2.4 min.", "r²SCAN+rVV10 relaxation in a fixed cell, 3 runs (32 atoms, 9 k-points, cell with vacuum): from 24 s (10 steps) to 35 s (11 steps) on 16 vCPUs (AMD EPYC), summing to 86 s.", "r²SCAN+rVV10 single point with band energies, 4 runs (32 atoms, 9 k-points, cell with vacuum): from 25 s (bands at 17 k-points) to 37 s (bands at 34 k-points) on 16 vCPUs (AMD EPYC), summing to 2.1 min.", "HSE06 single point with band energies (32 atoms, 4 k-points, bands at 2 k-points, cell with vacuum): 40 s on 32 vCPUs (Intel Xeon).", "HSE06 single point with band energies (32 atoms, 3×3×3 k-mesh, bands at 3 k-points): 47 s on 16 vCPUs (AMD EPYC).", "r²SCAN+rVV10+SOC single point with band energies (32 atoms, 9 k-points, bands at 8 k-points, cell with vacuum): 40 s on 16 vCPUs (AMD EPYC).", "Together these used 2.3 vCPU-hours."]}}